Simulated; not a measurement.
{"formula": "Ag3PS4", "space_group": "Pmn2_1", "property": "band gap under pressure", "method": {"name": "r²SCAN, from cells of slightly less and more volume with the shape and atoms relaxed, at 0 K", "program": "dft", "known_error": "In our tests of r²SCAN on nine mostly stiff crystals without moments, the gap's dE/d ln V was on average 1.0 eV from the measured one and its dE/dP 7 meV per GPa, though a soft crystal's error per GPa can be many times that."}, "notes": ["The remaining notes are on the crystal's structure and ground state.", "r²SCAN puts Cu's and Ag's filled d levels too high, so such a compound's gap is typically 0.6 to 1.1 eV too narrow, and can close."], "caution": "Some of these results are doubtful; see the notes after them.", "values": {"gap_slope_with_pressure_meV_per_GPa": null, "gap_slope_with_log_volume_eV": null, "least_direct_gap_slope_with_log_volume_eV": null, "hydrostatic_bulk_modulus_GPa": null}, "structure": {"cell": {"a": 7.638, "b": 6.907, "c": 6.51}, "sites": [["Ag", "2a", 0, 0.1479, 0], ["Ag", "4b", 0.2234, 0.2996, 0.4452], ["P", "2a", 0, 0.8054, 0.4688], ["S", "2a", 0, 0.0763, 0.6011], ["S", "2a", 0, 0.8084, 0.1543], ["S", "4b", 0.2202, 0.6568, 0.567]], "relaxed_in": "r²SCAN", "starting_structure": "a measured one from the Crystallography Open Database"}, "ground_state": {"method": "r²SCAN", "program": "dft", "energy_above_hull_meV_per_atom": 0, "band_gap_eV": 1.52, "magnetic_order": "none"}, "notes_on_the_results": {"notes": ["Under pressure the structure rearranges, with atoms moving by up to 0.14 Å, so the numbers that follow may be far off, and don't count as results. With 2% less and more volume (steps of 0.02 in ln V), and the shape and atoms relaxed, the pressure changes by +0.77 and −0.92 GPa, which is a bulk modulus of 42.4 GPa. Each 1% of volume changes a by 0.44%, b by −0.15% and c by 0.70%. The r²SCAN gap changes by +100 meV when squeezed and by −78 meV when stretched. Those make no single slope. The squeezed side alone gives a dE/d ln V of −4.99 eV and the stretched side −3.91, and neither counts as a result. The least direct gap changes by +100 meV when squeezed and by −78 meV when stretched. Those make no single slope. The squeezed side alone gives a dE/d ln V of −4.99 eV and the stretched side −3.91, and neither counts as a result."]}, "run_times": {"this_property": ["r²SCAN relaxation in a fixed cell, 8 runs (16 atoms, 120 k-points): from 39 s (2 steps) to 1.9 min (6 steps) on 16 vCPUs, summing to 11 min.", "r²SCAN single point with band energies, 3 runs (16 atoms, 36 k-points, bands at 46 k-points): 13 to 29 s each on 16 vCPUs, summing to 62 s.", "Together these used 3.3 vCPU-hours."]}}